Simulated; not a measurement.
{"material": "amorphous Si₅₈Al₁₅B₁₄Sr₁₃ oxynitride with 58% N", "nominal_atomic_percent": {"Al": 6.42, "B": 5.99, "N": 33.18, "O": 24.03, "Si": 24.82, "Sr": 5.56}, "how_its_cells_were_made": "The learned potential PET-MAD-S 1.6 cooled 6 melts of about 99 atoms (starting temperature 4000 to 4300 K) at 110 to 120 K/ps, with its pressure corrected to DFT's, to 45% of their starting temperature, and then to 300 K in a few ps. VASP, in r²SCAN+rVV10 without spin, then relaxed each glass's atoms and volume at 0 K. Springs kept the hot anions from pairing. So fast a quench leaves more disorder than a real glass has, and the composition may really crystallise or unmix.", "caution": "Some of these results are doubtful; see the notes after them.", "cells": 6, "density": {"method": "The volume that VASP's r²SCAN+rVV10 gave after the learned potential's quench.", "known_error": "It was 4% from the measured density (root mean square) in 45 oxide glasses and dense films.", "g_per_cm3": 3.02}, "thermal_conductivity": {"method": "Calculated by the harmonic theory of Allen and Feldman, in r²SCAN+rVV10 without spin, by our plane-wave PAW DFT code. That relaxed each cell's atoms again at its volume, to 0.003 eV/Å, and found its force constants by perturbation theory, at 500 eV and Γ. They were interpolated to 4×4×4 wavevectors, with the long-ranged forces of the Born charges. A mode's diffusivity sums its couplings to the others by the heat flux, and we gave that sum's delta function a Gaussian's standard deviation of 1.5 to 1.8 meV, which is four spacings of the lower half of the modes. The modes have Bose–Einstein statistics, and the structure is frozen at every temperature. Anharmonicity, the long free paths of sound waves, any electrons' heat and a film's interfaces are left out.", "known_error": "It usually reads low, and it failed its check on films. For about 55 bulk oxide glasses at room temperature, it gave a median 0.8 of the measured value, and 0.65 to 1.1 for eight in ten. About a quarter of those were measured as diffusivities, which we multiplied by our own heat capacities. For 19 oxide and nitride films the median was 0.8 too, but that range was 0.5 to 1.6, and it predicted the changes between one laboratory's films no better than assuming none. In–Zn and In–Ga–Zn oxides read 0.45 to 0.75, and no oxide of Hf or Zr could be checked. Other temperatures are nearly unchecked, and the cold values can be much lower still, as Si₃N₄'s was at 100 K.", "numerical_tests": "In tests on three to fourteen oxide cells each, other k-points, a higher cutoff or HSE06 moved the value at 300 K by under 2%. Twice the atoms moved Al₂O₃'s by 2%, and SiO₂'s by −1 ± 8%. VASP's force constants, with our own sum, agreed within 3% in two cells.", "at_300_k_w_per_m_k": 0.952, "its_standard_error_over_the_cells": 0.03, "by_cell_at_300_k_w_per_m_k": {"1": 0.959, "2": 0.987, "3": 0.869, "4": 1.07, "5": 0.887, "6": 0.939}, "thermal_diffusivity_at_300_k_mm2_per_s": 0.486, "by_temperature_w_per_m_k": {"100 K": 0.392, "150 K": 0.599, "200 K": 0.753, "250 K": 0.867, "300 K": 0.952, "400 K": 1.07, "500 K": 1.14, "600 K": 1.18}}, "minimum_thermal_conductivity": {"method": "Cahill and Pohl's formula, for comparison, with the speeds of sound from Voigt's averages of VASP's r²SCAN+rVV10 elastic constants. For those a learned potential proposed how the ions follow a strain.", "known_error": "For about 75 oxides and nitrides, the value at 300 K was a median 1.0 times the measured one, and 0.7 to 1.6 for eight in ten. Such cells' Young's moduli average about a fifth under the measured ones, so the speeds are probably a tenth low.", "longitudinal_and_transverse_speeds_km_per_s": [7.56, 4.24], "at_300_k_w_per_m_k": 1.3, "at_high_temperature_w_per_m_k": 1.7}, "thermodynamics": {"method": "Our harmonic sums over the same r²SCAN+rVV10 modes of our DFT code, at constant volume.", "known_error": "They weren't checked against measurements. They leave out anharmonicity, expansion, the glass transition and the configurational entropy.", "heat_capacity_j_per_g_k": {"100 K": 0.209, "150 K": 0.342, "200 K": 0.461, "250 K": 0.563, "300 K": 0.649, "400 K": 0.777, "500 K": 0.863, "600 K": 0.921}, "vibrational_entropy_at_300_k_j_per_k_and_mole_of_atoms": 13.1, "zero_point_energy_mev_per_atom": 104.0}, "vibrations": {"method": "Our sums over the same harmonic r²SCAN+rVV10 modes and Allen–Feldman diffusivities of our DFT code, with the cells pooled. A participation ratio is 1 where all atoms share a mode's energy equally.", "known_error": "They weren't checked against measurements. In four cells of various glasses, VASP's wavenumbers agreed within about 5 cm⁻¹ (root mean square). So small a cell describes the lowest band poorly, and overstates a localised mode's participation ratio.", "columns": ["per cent of the modes", "their mean diffusivity in mm²/s", "per cent of the conductivity at 300 K", "their mean participation ratio at Γ", "per cent of the infrared intensity at Γ, by the Born charges of every cell"], "by_wavenumber_per_cm": {"0 to 100": [4.7, 0.674, 10.8, 0.09, 0.5], "100 to 200": [10.5, 0.641, 22.4, 0.32, 1.2], "200 to 300": [11.8, 0.62, 22.7, 0.45, 2.0], "300 to 400": [12.4, 0.534, 18.4, 0.47, 3.6], "400 to 500": [10.9, 0.425, 11.2, 0.44, 6.2], "500 to 600": [8.4, 0.347, 5.9, 0.37, 5.8], "600 to 700": [7.8, 0.251, 3.2, 0.31, 7.3], "700 to 800": [7.8, 0.199, 2.0, 0.27, 11.5], "800 to 900": [6.8, 0.178, 1.2, 0.2, 15.1], "900 to 1000": [6.4, 0.188, 0.9, 0.16, 16.3], "1000 to 1100": [5.7, 0.207, 0.7, 0.14, 12.3], "1100 to 1200": [3.0, 0.153, 0.2, 0.08, 5.8], "1200 to 1300": [2.1, 0.116, 0.1, 0.05, 6.1], "1300 to 1400": [0.7, 0.078, 0.0, 0.04, 1.7], "1400 to 1500": [0.6, 0.029, 0.0, 0.03, 1.9], "1800 to 1900": [0.2, 0.052, 0.0, 0.02, 1.3], "1900 to 2000": [0.2, 0.055, 0.0, 0.02, 1.3]}}, "dielectric_response": {"method": "Perturbation theory in r²SCAN+rVV10 by our DFT code, on a shifted 2×2×2 mesh, with the ions' part from the harmonic modes at Γ. One soft mode can dominate that part in a cell, so these are medians over every cell.", "known_error": "These weren't themselves checked against measurements. In 356 oxide cells both constants were a median 2% above those of a method in VASP, whose static constant erred by about 25% against measured oxides. That one was 1.6 to 1.8 times too high for five of nine films with much La or Zr, and only 0.4 to 0.6 of the four highest measured constants, those of Nb₂O₅, SrTa₂O₆, LaLuO₃ and a bismuth borate.", "electronic_dielectric_constant": 3.29, "static_dielectric_constant": 8.5, "mean_born_charges_e": {"Al": 2.71, "B": 1.94, "N": -2.25, "O": -1.92, "Si": 3.12, "Sr": 2.52}}, "notes_on_the_results": {"caution": ["In these cells, as last relaxed in r²SCAN+rVV10 by our DFT code, boron has only two neighbours within 2 Å at 6 of 36 sites. The learned potential's fast quench often leaves such atoms, which a real glass needn't have. In r²SCAN+rVV10, cells with them typically have a harmonic mode at 1,800 to 2,100 cm⁻¹, which cells without them lack."]}, "run_times": ["r²SCAN+rVV10 relaxation, perturbation theory with a field and Allen–Feldman sums in our DFT code, 6 runs (96 to 105 atoms): 300 to 415 s each on 16 vCPUs (AMD EPYC)."]}